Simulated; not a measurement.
{"formula": "Ca3Y3AgS8", "space_group": "R-3m", "property": "orbital make-up of the electronic states", "method": {"name": "r²SCAN, with Löwdin's projections of the states", "program": "our DFT code", "known_error": "In our tests on 61 crystals, our DFT code and VASP agreed within 0.05 eV on a centre and 1 point on a share nine times in ten, but another choice of orbitals often changes a share by 10 to 60% of itself, and typically moves a centre by 0.1 eV, or by 0.3 for an early metal's d and 0.7 for a metal's p."}, "notes": ["Our DFT code projects the states on free atoms' orbitals, made orthogonal by Löwdin's method, and our own script averages over energy, so counts and shares are approximate.", "A shell's centre is the mean energy of the middle 80% of its filled states, over all its element's atoms, and its marks are the means around their 10% and 90% points. Its count includes its share of the bonds, so a formally empty shell has one too.", "Energies are from the valence-band top, and states are counted down to −12 eV, or −17 for Y 4d and S 3p. A shell may have gaps between its marks, so its centre is a mean and needn't be a level. Weight in a distant band can pull a mark far out, and the centre too.", "The shares of the highest filled and the lowest empty state are means over any states that are degenerate with them. Those within 0.3 eV can differ, since a flatter band nearby can outweigh that state.", "The rest of the states lies in shells that aren't named, such as most elements' outer s, or in no orbital, as between the atoms. Most metals' empty p shells aren't projected on, so their neighbours' counts and shares take in part of that weight.", "The empty d shell of Ca is projected on for the shares, and not for the counts.", "The d shells of Ca and Y are wide enough to take in part of the neighbours' states, so their weight in the filled states can be too high.", "The remaining notes are on the crystal's structure and ground state.", "r²SCAN puts Cu's and Ag's filled d levels too high, so such a compound's gap is typically 0.6 to 1.1 eV too narrow, and can close."], "values": {"filled_shells": {"Ag 4d": {"electrons_per_atom": 9.9, "centre_eV": -2.94, "lower_mark_eV": -3.8, "upper_mark_eV": -1.1}, "Y 4d": {"electrons_per_atom": 1.8, "centre_eV": null, "lower_mark_eV": null, "upper_mark_eV": -2.4}, "S 3p": {"electrons_per_atom": 5.0, "centre_eV": -3.24, "lower_mark_eV": -4.8, "upper_mark_eV": -1.4}}, "shares_within_0.3_eV_of_the_valence_band_top_percent": {"S 3p": 69, "Ag 4d": 26, "Y 4d": 3, "Ca 3d": 1, "the rest": 1}, "shares_within_0.3_eV_of_the_conduction_band_bottom_percent": {"Y 4d": 60, "Ca 3d": 30, "S 3p": 4, "Ag 4d": 1, "the rest": 5}, "shares_of_the_highest_filled_state_percent": {"S 3p": 75, "Ag 4d": 24, "the rest": 1}, "shares_of_the_lowest_empty_state_percent": {"Y 4d": 59, "Ca 3d": 31, "S 3p": 4, "Ag 4d": 2, "the rest": 4}}, "structure": {"cell": {"a": 7.891, "c": 19.475}, "sites": [["Ag", "3a", 0, 0, 0], ["Ca", "9d", 0.5, 0, 0.5], ["Y", "9e", 0.5, 0, 0], ["S", "6c", 0, 0, 0.2522], ["S", "18h", 0.1624, 0.8376, 0.5864]], "relaxed_in": "r²SCAN", "starting_structure": "a calculated one from the Alexandria database"}, "ground_state": {"method": "r²SCAN", "program": "our DFT code", "energy_above_hull_meV_per_atom": 98, "magnetic_order": "none"}, "notes_on_the_results": {"notes": ["Part of Y 4d lies far down, among the s bands, which pull its lower mark down to −12.8 eV, and can pull its centre too, which comes out at −4.64 eV, so neither is given as a value."]}, "run_times": {"this_property": ["Our DFT code, r²SCAN single point with density of states, 2 runs (15 atoms, 5×5×5 k-mesh, 9×9×9 k-mesh for the density of states): 17 to 20 s each on 16 vCPUs (AMD EPYC).", "Of these, the runs added for the analysis of the shells (methods run: r²SCAN) used 5.3 vCPU-minutes.", "Of these, the runs added for the analysis of the band edges (methods run: r²SCAN) used 4.5 vCPU-minutes.", "A calculation may also rest on runs that weren't added for it."]}}